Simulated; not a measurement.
{"formula": "CrFeAs2", "space_group": "Pnnm", "property": "electric field gradients and quadrupole couplings", "method": {"name": "r²SCAN", "program": "dft", "known_error": "In our tests on 74 crystals, none a known magnet or with a U, 83 quadrupole couplings lay typically 10% from the measured ones, but small ones can be far off, and in four salts with nearly degenerate d orbitals Fe's Mössbauer splittings were mostly 1.6 to 3 times too large."}, "notes": ["The gradients are for atoms at rest. Vzz is the tensor's principal value of largest size. A coupling is the size of eQVzz/h, for the isotope's tabulated quadrupole moment Q (Stone, IAEA, INDC(NDS)-0833, 2021).", "The gradients are those of the magnetic state, whose order, uneven filling of the orbitals or slight distortion can give a site a gradient or an asymmetry that the structure's symmetry forbids. Where it makes a site's atoms differ, the largest is given. An NQR line leaves out the hyperfine field of that order, which would split it.", "The remaining notes are on the crystal's structure and ground state.", "The crystal's relaxation began in space group Pmn2_1 with 8 atoms in the primitive cell, and ended within 0.03 Å of the higher symmetry of space group Pnnm.", "r²SCAN puts the magnetic metals Cr, Fe and Co too low in energy beside many of their compounds, so one that has been made can seem unstable, most of all where that element is among its competing phases.", "r²SCAN can give a metal moments that are too large, or that the real one lacks, and can choose the wrong order."], "caution": "Some of these results are doubtful; see the notes after them.", "values": {"sites": {"Cr": {"Vzz_1e21_V_per_m2": -2.9, "asymmetry": 0.31, "isotope": "53Cr", "quadrupole_coupling_size_MHz": 10.5, "highest_NQR_line_MHz": 5.34}, "Fe": {"Vzz_1e21_V_per_m2": -7.2, "asymmetry": 0.34}, "As": {"Vzz_1e21_V_per_m2": 7.75, "asymmetry": 0.43, "Vzz_axis": "at 48° to its shortest bond (to Fe)", "isotope": "75As", "quadrupole_coupling_size_MHz": 58.3, "highest_NQR_line_MHz": 30.0}}}, "structure": {"cell": {"a": 5.525, "b": 6.292, "c": 3.696}, "sites": [["Cr", "2a", 0, 0, 0], ["Fe", "2d", 0, 0.5, 0.5], ["As", "4g", 0.2438, 0.3379, 0]], "relaxed_in": "r²SCAN", "starting_structure": "a calculated one from the Materials Project"}, "ground_state": {"method": "r²SCAN", "program": "dft", "energy_above_hull_meV_per_atom": 45, "magnetic_order": "ferromagnetic", "kind_of_order_is_decided_in_this_method": false}, "notes_on_the_results": {"notes": ["By Löwdin's projections, As's p orbital along the axis of Vzz holds 1.24 electrons, and the two across it 1.31 each on average. These counts move charge from anions to cations, so they compare only between sites with like neighbours, and to about 0.03 electron. In our tests an imbalance of under 0.2 electron followed the gradient poorly.", "At Cr and Fe, a coarser mesh of k-points may change the gradient by up to a quarter, or by 0.04 × 10²¹ V/m² where it is small.", "The remaining notes are on the crystal's structure and ground state.", "The magnetic order is undecided, since the lowest states are too close to rank with confidence."]}, "run_times": {"this_property": ["r²SCAN single point with electric field gradients, 2 runs (8 atoms, spin-polarised): 65 s (1,344 k-points) and 2.3 min (3,060 k-points) on 16 vCPUs (AMD EPYC).", "r²SCAN single point (8 atoms, 672 k-points, spin-polarised): 47 s on 16 vCPUs (AMD EPYC).", "Together these used 66 vCPU-minutes."]}}